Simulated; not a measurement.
{"formula": "Ba2Ru3B5", "space_group": "C2", "property": "Bader charges", "method": {"name": "r²SCAN, with Bader's analysis of the density", "program": "our DFT code", "known_error": "In our tests on over 100 crystals, our DFT code's and VASP's mean charges of an element differed by 0.01 e in the median, and by about 0.3 e at most, in perchlorates, where our DFT code's match a calculation with all the electrons."}, "notes": ["Sites are numbered by element in the order of the structure's list, and are given only where an element's atoms differ by 0.05 e or more.", "A Bader charge is not an oxidation state: in a salt it's usually smaller, and in an alloy it also counts how the atoms share the space.", "Our own script averages the atoms' charges, and gives any maximum of the density on a bond between two like atoms of a non-metal or metalloid to those atoms.", "Electrons between the atoms, as in an electride, count as an atom's unless the density has a maximum there."], "values": {"mean_charges_e": {"Ba": 1.2, "Ru": -0.22, "B": -0.35}, "charges_of_unlike_sites_e": {"Ru1": -0.14, "Ru2": -0.25, "B1": -0.39, "B2": -0.42, "B3": -0.25}, "mean_basin_volumes_Å3": {"Ba": 23.6, "Ru": 17.6, "B": 10.3}}, "structure": {"cell": {"a": 11.209, "b": 4.121, "c": 7.905, "beta": 123.74}, "sites": [["Ba", "4c", 0.1712, 0, 0.7858], ["Ru", "2a", 0, 0.2331, 0], ["Ru", "4c", 0.1364, 0.4962, 0.4112], ["B", "2b", 0, 0.4988, 0.5], ["B", "4c", 0.0399, 0.7371, 0.1256], ["B", "4c", 0.1456, 0.0153, 0.3191]], "relaxed_in": "r²SCAN", "starting_structure": "a calculated one from the Alexandria database"}, "ground_state": {"method": "r²SCAN", "program": "our DFT code", "energy_above_hull_meV_per_atom": 67, "magnetic_order": "none"}, "run_times": {"this_property": ["Our DFT code, r²SCAN single point with Bader charges (10 atoms, 672 k-points): 16 s on 16 vCPUs (AMD EPYC)."]}}